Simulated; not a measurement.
{"subject": "γ-InSe with N on 2% of the Se sites (3.4×10²⁰ cm⁻³)", "series": ["Dopants on 2% of the Se sites of γ-InSe (3.4×10²⁰ cm⁻³)", "N on Se in γ-InSe"], "host": {"name": "γ-InSe", "space_group": "R3m", "conventional_vectors_ang": {"a": [4.019, 0.0, 0.0], "b": [-2.01, 3.481, 0.0], "c": [0.0, 0.0, 25.252]}, "about": "Its lattice was relaxed beforehand in our DFT code, with r²SCAN+rVV10. It's the bulk layered crystal, and not a monolayer. Where the cell has several layers, only one holds a dopant.", "conduction_edge_at": "Z", "valence_edge_at": "Z"}, "cell": {"about": "One neutral dopant in a periodic cell with the undoped lattice, so the dopants form an ordered array, all of them substitutional, with no pairs, clusters or compensating defects. It doesn't show whether so much can be dissolved, or how much of it would be active in a real sample. In particular, one neutral dopant can't form a negative DX centre by taking another's electron.", "formula": "In50Se49N", "nearest_dopants_apart_ang": 14.3, "vectors_ang": [[-10.048, -5.801, 8.417], [-10.048, 5.801, -8.417], [0.0, -11.602, -8.417]]}, "structure": {"method": "r²SCAN+rVV10 in VASP 6.6.1 (our patched build), on a k-mesh of 3×3×3, through Γ, with our own optimiser. PBEsol first relaxed 12 starts with no symmetry in a cell of 64 atoms: the dopant on each of the 2 distinct sites, and on the best one or two, with its neighbours moved out or in, with a bond broken in either of two ways, and shaken. r²SCAN+rVV10 then relaxed the lowest few there, each with the symmetry that it nearly had, and the best once more with no symmetry and a bond stretched. The lowest, and up to three others that might be lower at this concentration, were then relaxed in this cell. A form with less symmetry is taken only if it's lower by about 0.03 eV. In r²SCAN+rVV10, a dopant whose valence differs from the replaced atom's began with a moment, and unless one is given lost it, or was lower without it. A hybrid's own relaxation, which wasn't run, might trap a carrier that this leaves free.", "site": "Se 3a, beside 3 In (in its layer's lower half, along z)", "point_group": "3m", "keeps_the_site's_symmetry": true, "dopant's_move_ang": 0.68, "bonds_ang": ["In 2.138", "In 2.138", "In 2.138"], "moment_bohr_magnetons": 0.97, "the_replaced_atom's_bonds_ang": ["In 2.645", "In 2.645", "In 2.645"], "atoms_near_the_dopant_ang": ["N 0.000 0.000 0.000", "In 1.790 1.033 0.548", "In -1.790 1.033 0.548", "In 0.000 -2.067 0.548", "Se -1.968 3.405 -0.664", "Se 1.964 -3.406 -0.664", "Se -1.964 -3.406 -0.664", "Se -3.932 0.002 -0.664", "Se 1.968 3.404 -0.664", "Se 3.932 0.002 -0.664", "In 1.992 1.150 3.362", "In 0.000 -2.300 3.362", "In -1.992 1.150 3.362"], "other_forms": [{"energy_over_it_eV": 0.0, "site": "Se 3a, beside 3 In (in its layer's upper half, along z)", "point_group": "3m", "keeps_the_site's_symmetry": true, "dopant's_move_ang": 0.68, "bonds_ang": ["In 2.138", "In 2.138", "In 2.138"], "moment_bohr_magnetons": 0.97}], "notes": ["Another site or form lies close, and the other methods might prefer it."]}, "lattice_strain": {"method": "r²SCAN+rVV10 in VASP 6.6.1 (our patched build): the doped cell's stress, less the undoped cell's and corrected for the plane waves' cutoff and the forces left on its atoms, over the host's stiffness. This is the strain that would free the cell, to first order, averaged over the dopant's orientations. It includes the free carriers' own effect. The bands below are at the undoped lattice, and the gap's further change is the undoped host's under this strain, in r²SCAN+rVV10.", "known_error": "Against measured lattices, for 17 dopants in Si, Ge, diamond, GaAs, GaSb and two oxides, the median error in the strain over the dopants' density was 0.25 Å³, or 9%, with every sign right, which passed our check. In those oxides, Nb's in SrTiO₃ was 1% too large, and Sn's in In₂O₃ 37% too small. It has no layered host.", "mean_linear_strain_percent": -0.246, "by_axis_percent": {"across c": -0.227, "along c": -0.283}, "linear_strain_over_the_dopants'_density_ang3": -7.23, "gap's_further_change_eV": 0.019}, "bands": {"method": "Each method is a self-consistent run in VASP 6.6.1 (our patched build) on the structure above, with a Gaussian smearing of 0.08 eV and no spin–orbit coupling. Our own script unfolds its orbitals by projecting them on the host's Bloch states. A doped cell's band edge is where most of the weight of the host's edge state has gone, so the dopant's own states may lie in the gap beyond it. Where the dopant splits degenerate states, an edge or valley is the mean of those that fold onto one k-point of the cell. Changes are from the same cell with no dopant, and an edge's own shift is against the mean potential at the cores of the host's atoms beyond the dopant's neighbours. A share on an atom is that of the weight within all the atoms' spheres. Carriers count as free where over half of their orbital (or 35%, if that gives a whole number of them) lies on the host's few states nearest the edge, or nearly all on its nearest dozen, and the edge itself holds some. Two filled orbitals that share one such state evenly count as one. The plane waves reach 430 eV, with the PAW files In_d_GW, N_GW and Se_GW. Levels are from the doped cell's valence edge, and their ranges are over the k-points that were run. The dopant's own are the states with over a quarter of their weight on it, within the energies that were looked at. For these levels, an edge that isn't well defined is taken as the undoped cell's, aligned by the potential at the cores, or, in a cell with no free carriers or partly filled band, as its lowest empty level, if that is higher.", "known_error": "Which of a dopant's carriers are bound, and its own levels, weren't checked against measurements, and one dopant in a cell can't be a mixture of charge states. Mo on 6.25% of In₂O₃'s In sites has no free electrons here in HSE06, though measured Mo-doped films have 2 to 5×10²⁰ cm⁻³. In our tests on F in ZnO and Al in Si, a cutoff of 620 eV with finer grids moved the meta-GGAs' change of gap, Fermi level and mass by at most 1%. For Al in 54 atoms of Si, a finer k-mesh moved HSE06's by 3%, 1% and under 1%. The array's shape matters. For 147 dopants in two shapes of cell, scaled to one concentration, r²SCAN's change of gap differed by a median of 0.012 eV (28% of it), and for one in ten by over 0.04 eV, or more than its own size. ", "r²SCAN, a meta-GGA": {"k_mesh": "3×3×3, through Γ", "spin": "It was started with a moment, and the array's moments are all parallel. An edge's level is the two spins' mean.", "outcome": "The dopant mixes so strongly with the host's valence band that its holes are neither clearly free nor clearly bound, so they are given no number, Fermi level or mass.", "moment_bohr_magnetons": {"cell": 0.97, "in_the_dopant's_sphere": 0.38, "in_its_neighbours'": -0.01}, "undoped_gap_eV": 0.821, "conduction_edge": {"shift_eV": -0.036, "weight_kept_percent": 98, "on_the_dopant_percent": 0.8, "minority_spin_over_majority_eV": 0.016}, "valence_edge": {"note": "It isn't well defined, since the dopant spreads its weight over levels that lie well apart.", "split_in_the_minority_spin_between": [{"shift_eV": -0.229, "weight_percent": 42}, {"shift_eV": 0.228, "weight_percent": 56}]}, "gap_between_the_cell's_filled_and_empty_bands_at_the_k_points_run_eV": 0.075, "impurity_bands_in_the_gap": [{"spin": "minority", "mean_eV": 0.14, "range_eV": [0.08, 0.23], "filled_percent": 1, "on_the_dopant_percent": 35, "on_its_neighbours_percent": 9, "can_hold_electrons": 1}], "dopant's_own_levels": [{"shell": "p", "lies": "in the gap", "spin": "minority", "mean_eV": 0.14, "range_eV": [0.08, 0.18], "filled_percent": 2, "on_the_dopant_percent": 36}], "energies_looked_at_eV": [-1.2, 2.5]}, "TASK, a meta-GGA made for band gaps": {"k_mesh": "3×3×3, through Γ", "spin": "It was started with a moment, and the array's moments are all parallel. An edge's level is the two spins' mean.", "outcome": "The dopant mixes so strongly with the host's valence band that its holes are neither clearly free nor clearly bound, so they are given no number, Fermi level or mass.", "moment_bohr_magnetons": {"cell": 0.96, "in_the_dopant's_sphere": 0.41, "in_its_neighbours'": -0.01}, "undoped_gap_eV": 1.51, "conduction_edge": {"shift_eV": -0.033, "weight_kept_percent": 98, "on_the_dopant_percent": 0.9, "minority_spin_over_majority_eV": 0.014}, "valence_edge": {"note": "It isn't well defined, since the dopant spreads its weight over levels that lie well apart.", "split_in_the_minority_spin_between": [{"shift_eV": -0.242, "weight_percent": 40}, {"shift_eV": 0.222, "weight_percent": 57}]}, "gap_between_the_cell's_filled_and_empty_bands_at_the_k_points_run_eV": 0.089, "impurity_bands_in_the_gap": [{"spin": "minority", "mean_eV": 0.14, "range_eV": [0.09, 0.22], "filled_percent": 2, "on_the_dopant_percent": 36, "on_its_neighbours_percent": 9, "can_hold_electrons": 1}], "dopant's_own_levels": [{"shell": "p", "lies": "in the gap", "spin": "minority", "mean_eV": 0.13, "range_eV": [0.09, 0.18], "filled_percent": 2, "on_the_dopant_percent": 36}], "energies_looked_at_eV": [-1.1, 2.9]}, "LAK, a meta-GGA made for gaps and bonding": {"k_mesh": "3×3×3, through Γ", "spin": "It was started with a moment, and the array's moments are all parallel. An edge's level is the two spins' mean.", "outcome": "The dopant mixes so strongly with the host's valence band that its holes are neither clearly free nor clearly bound, so they are given no number, Fermi level or mass.", "moment_bohr_magnetons": {"cell": 0.98, "in_the_dopant's_sphere": 0.4, "in_its_neighbours'": -0.03}, "undoped_gap_eV": 1.159, "conduction_edge": {"shift_eV": -0.047, "weight_kept_percent": 98, "on_the_dopant_percent": 0.9, "minority_spin_over_majority_eV": 0.019}, "valence_edge": {"note": "It isn't well defined, since the dopant spreads its weight over levels that lie well apart.", "split_in_the_minority_spin_between": [{"shift_eV": -0.218, "weight_percent": 44}, {"shift_eV": 0.244, "weight_percent": 53}]}, "gap_between_the_cell's_filled_and_empty_bands_at_the_k_points_run_eV": 0.109, "impurity_bands_in_the_gap": [{"spin": "minority", "mean_eV": 0.17, "range_eV": [0.11, 0.24], "filled_percent": 1, "on_the_dopant_percent": 37, "on_its_neighbours_percent": 9, "can_hold_electrons": 1}], "dopant's_own_levels": [{"shell": "p", "lies": "in the gap", "spin": "minority", "mean_eV": 0.17, "range_eV": [0.11, 0.2], "filled_percent": 1, "on_the_dopant_percent": 37}], "energies_looked_at_eV": [-1.2, 2.7]}, "no_result": {"HSE06": "It wasn't run in this cell."}}, "run_times": ["PBEsol relaxation of a doped cell in VASP, 12 runs (64 atoms): 230 to 823 s each on 16 vCPUs (AMD EPYC, Intel Xeon).", "r²SCAN+rVV10 relaxation of a doped cell in VASP, 6 runs (64 to 100 atoms): 4,956 to 12,687 s each on 32 vCPUs (AMD EPYC, Intel Xeon).", "r²SCAN bands of the doped cell in VASP (100 atoms): 12,624 s on 32 vCPUs (AMD EPYC).", "r²SCAN bands of the undoped cell in VASP (100 atoms): 4,282 s on 32 vCPUs (AMD EPYC).", "TASK bands of the doped cell in VASP (100 atoms): 8,705 s on 32 vCPUs (AMD EPYC).", "TASK bands of the undoped cell in VASP (100 atoms): 3,950 s on 32 vCPUs (AMD EPYC).", "LAK bands of the doped cell in VASP (100 atoms): 7,707 s on 32 vCPUs (AMD EPYC).", "LAK bands of the undoped cell in VASP (100 atoms): 3,659 s on 32 vCPUs (Intel Xeon).", "r²SCAN+rVV10 stress of the doped cell in VASP (100 atoms): 10,471 s on 32 vCPUs (AMD EPYC).", "r²SCAN+rVV10 stress of the undoped cell in VASP (100 atoms): 3,853 s on 32 vCPUs (Intel Xeon)."]}